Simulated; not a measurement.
{"formula": "Ca2Y3Si3O13", "space_group": "P6_3/m", "property": "band gap", "method": {"name": "HSE06, without phonons or spin–orbit coupling", "program": "dft", "known_error": "We have no test on such magnets, and in our tests on 44 magnetic insulators of 3d metals HSE06 missed the measured gap by 0.7 eV on average."}, "notes": ["The least direct gap is taken within one spin.", "HSE06's band edges were sought on its k-mesh, at points where the ground state's bands lie at or near their edges, and where its own levels pointed to a narrower gap. So a place that symmetry doesn't fix is usually taken from those bands, and is only rough.", "Coordinates of k are in the reciprocal axes of the conventional cell.", "The remaining notes are on the crystal's structure and ground state.", "r²SCAN can choose the wrong magnetic order, or give one to a crystal that really has none."], "caution": "The crystal's structure or ground state is in some doubt; see the notes after the results.", "values": {"band_gap_eV": 1.47, "gap_type": "indirect, but nearly direct", "valence_top_at": "near k = (0.15, 0.15, 0)", "conduction_bottom_at": "K", "least_direct_gap_eV": 1.48, "least_direct_gap_at": "near k = (0.15, 0.15, 0)", "sizes_of_the_largest_moments_within_atomic_spheres_μB": {"O": 0.84}}, "structure": {"cell": {"a": 9.392, "c": 6.848}, "sites": [["Ca", "4f", "1/3", "2/3", 0.0023], ["Y", "6h", 0.0057, 0.2567, 0.25], ["Si", "6h", 0.3873, 0.3651, 0.25], ["O", "2a", 0, 0, 0.25], ["O", "6h", 0.1755, 0.7008, 0.25], ["O", "6h", 0.5275, 0.1147, 0.25], ["O", "12i", 0.0891, 0.3277, 0.5647]], "relaxed_in": "r²SCAN", "starting_structure": "a calculated one from the Materials Project"}, "ground_state": {"method": "r²SCAN", "program": "dft", "energy_above_hull_meV_per_atom": 37, "band_gap_eV": 0.34, "magnetic_order": "ferromagnetic", "kind_of_order_is_decided_in_this_method": false}, "notes_on_the_results": {"notes": ["At their nearest, the two edges' k-points lie 0.25 Å⁻¹ apart.", "Both edges belong to the minority spin.", "The remaining notes are on the crystal's structure and ground state.", "The magnetic order is undecided, since the lowest states are too close to rank with confidence."]}, "run_times": {"this_property": ["HSE06 single point with band energies (42 atoms, 3×3×3 k-mesh, bands at 6 k-points, spin-polarised): 65 s on 32 vCPUs (AMD EPYC)."]}}